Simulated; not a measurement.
{"formula": "Cu2GaAlSe2S2", "space_group": "C2", "property": "point defect", "of": {"defect": "Se vacancy"}, "method": {"name": "r²SCAN supercell at one k-point, searched from several starting structures in PBEsol, corrected for its size, and set against HSE06's band edges", "program": "VASP 6.6.1, with our DFT code for the band edges and the permittivity, and pydefect 0.10.1 for the correction", "known_error": "Seven anion vacancies' levels were 0.6 eV from measured ones on average; formation energies were 0.5 eV off for Schottky and Frenkel pairs, nearly all in halides, and a like calculation of neutral oxygen vacancies was 0.8 eV off."}, "notes": ["Charges from +2 to −2 were calculated, in a supercell of 48 atoms whose images lie 10.2 Å apart. There, at one mean-value k-point, away from Γ, VASP relaxed 13 defect structures with PBEsol, and then, with r²SCAN, the best at each charge that the defect held. A relaxation stops, often at its first step in the second functional, once it is predicted to gain under 4 meV more in the first or 8 meV in the second, and that gain is counted. One that runs out of steps may have up to 50 meV left. The size correction (after Kumagai and Oba) uses a static permittivity of 9.2 to 9.9 by axis.", "The remaining notes are on the crystal's structure and ground state.", "r²SCAN puts Cu's and Ag's filled d levels too high, so such a compound's gap is typically 0.6 to 1.1 eV too narrow, and can close."], "caution": "Some of these results are doubtful; see the notes after them.", "structure": {"cell": {"a": 7.705, "b": 10.788, "c": 5.462, "beta": 135.1}, "sites": [["Cu", "2a", 0, 0, 0], ["Cu", "2b", 0, 0.2795, 0.5], ["Ga", "2a", 0, 0.5131, 0], ["Al", "2b", 0, 0.7711, 0.5], ["Se", "4c", 0.2442, 0.1417, 0.9971], ["S", "4c", 0.249, 0.8897, 0.5072]], "relaxed_in": "r²SCAN", "starting_structure": "a calculated one from the Materials Project"}, "values": {"host_band_gap_eV": 2.17, "stable_charges": [2, 0, -1, -2], "transition_levels": [{"charges": "+2/0", "above_valence_band_eV": 0.4, "below_conduction_band_eV": 1.77}, {"charges": "0/-1", "above_valence_band_eV": 1.49, "below_conduction_band_eV": 0.68}, {"charges": "-1/-2", "above_valence_band_eV": 1.98, "below_conduction_band_eV": 0.19}], "formation_energy_with_fermi_level_at_valence_band_top_eV": {"+2": 1.32, "+1": 2.48, "0": 2.12, "-1": 3.61, "-2": 5.59}, "formation_energy_with_fermi_level_in_mid_gap_eV": 2.12, "growth_for_these_energies": {"favours_the_defect": "most", "chemical_potentials_from_elements_at_0_K_eV": {"Se": -0.91}, "in_equilibrium_with": ["the phases into which the crystal would decompose, in its place", "elemental Cu", "solid CuGaSe₂ from the Materials Project", "solid GaSe from the Materials Project"]}, "opposite_growth": {"chemical_potentials_from_elements_at_0_K_eV": {"Se": 0.0}, "in_equilibrium_with": ["the phases into which the crystal would decompose, in its place", "elemental Se"], "adds_to_formation_energy_eV": 0.91}, "unpaired_electrons": {"+2": 0, "0": 0, "-1": 1, "-2": 0}, "capture_of_a_carrier": {"charge_before": -1, "captures": "hole", "zero_phonon_line_eV": 1.49, "relaxation_energy_eV": 0.32, "mean_phonon_energy_meV": 20, "huang_rhys_factor": null, "classical_barrier_to_nonradiative_capture_eV": 1.1, "emission_peak_if_radiative_eV": 1.18, "emission_width_at_300_K_eV": 0.31}}, "ground_state": {"method": "r²SCAN", "program": "our DFT code", "energy_above_hull_meV_per_atom": 30, "magnetic_order": "none"}, "notes_on_the_results": {"notes": ["Aligned by the mean electrostatic potential, HSE06's valence-band top lies 0.70 eV below r²SCAN's, and its conduction-band bottom 0.13 eV above r²SCAN's, whose gap is 1.34 eV with the supercell's settings. Unless it is said below, a deep level stays put while those edges move, so its depth changes by that edge's shift.", "The level (+2/0) takes more than one electron at once (negative U), and there the charge +1 lies 0.76 eV higher.", "At a charge of +2, its nearest Al (at first 2.39 Å away) moves about 0.9 Å outwards, its nearest Ga (at first 2.40 Å away) moves about 0.8 Å outwards, and its 2 nearest Cu (at first 2.43 Å away) move about 0.5 Å outwards. At a charge of 0, its nearest Al (at first 2.39 Å away) moves about 0.3 Å inwards, its nearest Ga (at first 2.40 Å away) moves about 0.6 Å inwards, and its 2 nearest Cu (at first 2.43 Å away) move about 0.45 Å outwards. At a charge of −1, with one unpaired electron and 48% of the atoms' spin on one Ga and two Cu, one Cu atom nearby moves 1.1 Å towards the site, and then has 1 Ga at 2.51 Å, 1 Cu at 2.54 Å, 2 S at 2.61 to 2.72 Å, 1 Se at 2.75 Å and 1 Al at 2.82 Å, while one other Cu atom moves 0.9 Å towards the site. At a charge of −2, its nearest Al (at first 2.39 Å away) moves about 0.4 Å inwards, its nearest Ga (at first 2.40 Å away) moves about 0.55 Å inwards, and its 2 nearest Cu (at first 2.43 Å away) move about 0.5 Å inwards.", "These energies put the crystal 30 meV per atom above its competing phases of other formulas, which is within the functional's error, so it is taken as level with them, which narrows the chemical potentials' range or fixes them.", "At a charge of −1 the defect can capture a hole from the valence-band top, which frees 1.49 eV. The atoms then move, by 17.9 amu^½ Å in mass-weighted distance, and give 0.32 eV to phonons, so the emission peaks at 1.18 eV. Of that relaxation, 0.05 eV is the correction for the cell's size, mostly for the ions' polarisation beyond it. The motion and its forces are only those within the cell. By the forces that set off that motion, the phonons' mean energy is 20 meV, and so the Huang–Rhys factor is 16. That makes the band 0.19 eV wide at half its height in the cold, and 0.31 eV at 300 K. The two states' parabolas cross 1.1 eV up, which is the classical barrier to capture without light. Any error in HSE06's gap passes into these energies. Stiff modes rule the phonons' mean energy, and far softer ones the atoms' motion, so that Huang–Rhys factor can't be trusted. In our tests in GaN, this method's emission peaks were 0.15 to 0.9 eV too low.", "That near the conduction-band bottom, and at so high a charge, (−1/−2) may not lie in the gap at all, given the error of the correction for the cell's size.", "The level (+2/0) lies inside r²SCAN's own valence band, and would leave the gap if it moved with that edge to HSE06's. Only the nearest neighbours are listed, so longer bonds may be left out."]}, "run_times": {"this_property": ["Our DFT code, r²SCAN single point (8 atoms, 75 k-points): 11 s on 4 vCPUs (Intel Xeon 6975P-C).", "Our DFT code, HSE06 single point with band energies (8 atoms, 112 k-points, bands at 3 k-points): 2.0 min on 16 vCPUs (AMD EPYC).", "Our DFT code, r²SCAN single point with band energies (8 atoms, 128 k-points, bands at 4 k-points): 14 s on 4 vCPUs (AMD EPYC).", "Our DFT code, r²SCAN DFPT Γ-point phonons, permittivity and Born charges with their ground state (8 atoms, 128 k-points, further k-points of its own for the field's response): 93 s on 16 vCPUs (AMD EPYC).", "pydefect, finite-size charge corrections, 15 runs: 2 to 3 s each on 4 vCPUs, summing to 31 s.", "Its runs, timed or not, include those on the perfect crystal, and any on an element, but not those behind its hull of competing phases."]}}